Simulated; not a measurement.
{"formula": "CuGaO2", "space_group": "R-3m", "property": "point defect", "of": {"defect": "O vacancy"}, "method": {"name": "DD-RSH-CAM supercell at one k-point, with the atoms held where r²SCAN left them after a search in PBEsol, and corrected for its size", "program": "VASP 6.6.1, with our DFT code for the band gap and the permittivities, and pydefect 0.10.1 for the correction", "known_error": "Seven anion vacancies' levels were 0.2 eV from measured ones on average."}, "notes": ["Charges from +2 to 0 were calculated, in a supercell of 80 atoms whose images lie 10.3 Å apart. There, at one mean-value k-point, away from Γ, VASP relaxed seven defect structures with PBEsol, and then, with r²SCAN, the best at each charge that the defect held. A relaxation stops, often at its first step in the second functional, once it is predicted to gain under 4 meV more in the first or 8 meV in the second, and that gain is counted. One that runs out of steps may have up to 50 meV left. The size correction (after Kumagai and Oba) uses a static permittivity of 6.9 to 11.3 by axis.", "The remaining notes are on the crystal's structure and ground state.", "r²SCAN puts Cu's and Ag's filled d levels too high, so such a compound's gap is typically 0.8 to 1.5 eV too narrow, and can close."], "caution": "Some of these results are doubtful; see the notes after them.", "values": {"host_band_gap_eV": 3.18, "stable_charges": [2, 1, 0], "further_charges_may_be_stable": true, "transition_levels": [{"charges": "+2/+1", "above_valence_band_eV": 0.68, "below_conduction_band_eV": 2.5}, {"charges": "+1/0", "above_valence_band_eV": 1.34, "below_conduction_band_eV": 1.83}]}, "structure": {"cell": {"a": 2.966, "c": 17.149}, "sites": [["Cu", "3a", 0, 0, 0], ["Ga", "3b", 0, 0, 0.5], ["O", "6c", 0, 0, 0.1079]], "relaxed_in": "r²SCAN", "starting_structure": "a calculated one from the Materials Project"}, "ground_state": {"method": "r²SCAN", "program": "our DFT code", "energy_above_hull_meV_per_atom": 0, "magnetic_order": "none"}, "notes_on_the_results": {"notes": ["VASP then ran DD-RSH-CAM on three of the defect's structures and on the perfect cell, with the atoms held. Those are the states that were stable in r²SCAN or might become so, and the hybrid hasn't tested any other charge. The valence-band top is the perfect cell's highest level, moved by r²SCAN's step from its k-point to the true top, and the gap of 3.2 eV is DD-RSH-CAM's by our DFT code. DD-RSH-CAM's share of exact exchange falls from 100% at short range to 18% at long range, which is the inverse of the crystal's electronic permittivity, and is half way between at 0.3 Å. In our tests DD-RSH-CAM gives Cu₂O its measured gap, but makes those of CuCl, CuBr and CuI 0.5 to 0.8 eV too wide.", "As the Fermi level rises through the gap, the defect's charge goes from +2 to +1, then 0. (+2/+1) lies 0.68 eV above the valence-band top and 2.50 eV below the conduction-band bottom. (+1/0) lies 1.34 eV above the valence-band top and 1.83 eV below the conduction-band bottom. No negative state was found to be stable in the gap.", "Counting from the valence-band top, the study from r²SCAN's energies, in HSE06's gap of 2.5 eV, has (+2/+1) at 0.40 eV; (+1/0) at 0.70 eV. That puts (+2/+1) 2.05 eV and (+1/0) 1.75 eV below HSE06's conduction-band bottom.", "At a charge of +2, its nearest Cu (at first 1.85 Å away) moves about 0.05 Å inwards, and its 3 nearest Ga (at first 1.99 Å away) move about 0.2 Å outwards. At a charge of +1, with one unpaired electron and 50% of the atoms' spin on seven Cu, its nearest Cu (at first 1.85 Å away) moves about 0.2 Å inwards, and its 3 nearest Ga (at first 1.99 Å away) move about 0.1 Å outwards. At a charge of 0, its nearest Cu (at first 1.85 Å away) moves about 0.4 Å inwards, and its 3 nearest Ga (at first 1.99 Å away) move about 0.05 Å inwards.", "At a charge of +2, DD-RSH-CAM leaves a force of 0.9 eV/Å, net of any in the perfect cell, on an atom, so that state might gain up to some tenths of an eV by relaxing.", "No run was made at a negative charge, since the search stops where PBEsol shows no level of the defect's own for more electrons, so such a state isn't ruled out."]}, "run_times": {"this_property": ["Our DFT code, r²SCAN DFPT permittivity and Born charges with their ground state (4 atoms, 432 k-points, further k-points of its own for the field's response): 43 s on 4 vCPUs (AMD EPYC 7R43).", "Our DFT code, RPA@r²SCAN dielectric matrix at one q-point with its ground state (4 atoms, 16 k-points, 391 empty bands, 150 eV screening cutoff): 3 s on 4 vCPUs (AMD EPYC).", "Our DFT code, DD-RSH-CAM single point (4 atoms, 432 k-points): 26 s on 16 vCPUs (AMD EPYC).", "Our DFT code, DD-RSH-CAM's screened stand-in single point with band energies (4 atoms, 432 k-points, bands at 2 k-points): 34 s on 16 vCPUs (AMD EPYC).", "Our DFT code, r²SCAN single point (4 atoms, 256 k-points): 2 s on 4 vCPUs (AMD EPYC).", "Our DFT code, HSE06 single point with band energies (4 atoms, 432 k-points, bands at 2 k-points): 19 s on 16 vCPUs (AMD EPYC).", "Our DFT code, r²SCAN single point with band energies (4 atoms, 400 k-points, bands at 4 k-points): 3 s on 4 vCPUs (AMD EPYC).", "Our DFT code, r²SCAN DFPT Γ-point phonons, permittivity and Born charges with their ground state (4 atoms, 432 k-points, further k-points of its own for the field's response): 21 s on 4 vCPUs (AMD EPYC).", "pydefect, finite-size charge corrections, 8 runs: 2 to 3 s each on 4 vCPUs (AMD EPYC), summing to 19 s.", "Its runs, timed or not, include those on the perfect crystal, and the semilocal search for the defect's structures."]}}